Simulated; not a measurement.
{"formula": "Ba2Se", "space_group": "P-3m1", "property": "a calculation that gave no result", "of": {"calculation": "magnetocrystalline anisotropy", "settings": {"functional": "r2SCAN", "self-consistent": false}}, "method": {"name": "magnetocrystalline anisotropy, for the crystal as relaxed in r²SCAN+rVV10", "program": "dft"}, "notes": ["The remaining notes are on the crystal's structure and ground state.", "r²SCAN+rVV10 can give a metal moments that are too large, or that the real one lacks, and can choose the wrong order."], "caution": "The crystal's structure or ground state is in some doubt; see the notes after the results.", "structure": {"cell": {"a": 4.624, "c": 7.82}, "sites": [["Ba", "2d", "1/3", "2/3", 0.2448], ["Se", "1a", 0, 0, 0]], "relaxed_in": "r²SCAN+rVV10", "starting_structure": "a calculated one from the Alexandria database"}, "ground_state": {"method": "r²SCAN+rVV10", "program": "dft", "energy_above_hull_meV_per_atom": 85, "magnetic_order": "ferrimagnetic"}, "notes_on_the_results": {"notes": ["The anisotropy is not settled, since the spins' response to spin–orbit coupling could not be solved.", "The remaining notes are on the crystal's structure and ground state.", "In its magnetic order, a distortion shifts atoms by up to 0.03 Å, which is averaged out in the structure that is given."]}, "run_times": {"this_calculation": ["r²SCAN single point with force-theorem magnetic anisotropy, stopped by an error, 2 runs (3 atoms, 320 k-points, spin-polarised): 31 to 37 s each on 16 vCPUs (Intel Xeon)."]}}